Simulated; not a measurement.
{"formula": "Rb2Pt3S4", "space_group": "Fmmm", "property": "point defect", "of": {"defect": "Cl on S's site"}, "method": {"name": "HSE06 supercell at one k-point, with the atoms held where r²SCAN+rVV10 left them after a search in PBEsol, and corrected for its size", "program": "VASP 6.6.1, with our DFT code for the band gap and the permittivities, and pydefect 0.10.1 for the correction"}, "notes": ["Charges from +1 to −3 were calculated, in a supercell of 54 atoms whose images lie 10.9 Å apart. There, at one mean-value k-point, away from Γ, VASP relaxed 17 defect structures with PBEsol, and then, with r²SCAN+rVV10, the best at each charge that the defect held. A relaxation stops, often at its first step in the second functional, once it is predicted to gain under 4 meV more in the first or 8 meV in the second, and that gain is counted. One that runs out of steps may have up to 50 meV left. The size correction (after Kumagai and Oba) uses a static permittivity of 6.9 to 10.1 by axis.", "Only the nearest neighbours are listed, so longer bonds may be left out.", "The remaining notes are on the crystal's structure and ground state.", "The gap in r²SCAN+rVV10 is typically 20 to 30% too narrow, by our tests."], "caution": "Some of these results are doubtful; see the notes after them.", "structure": {"cell": {"a": 6.344, "b": 10.894, "c": 12.715}, "sites": [["Rb", "8i", 0, 0, 0.3479], ["Pt", "4a", 0, 0, 0], ["Pt", "8e", 0.25, 0.25, 0], ["S", "16m", 0, 0.1671, 0.1172]], "relaxed_in": "r²SCAN+rVV10", "starting_structure": "a measured one from the Crystallography Open Database"}, "values": {"host_band_gap_eV": 2.37, "stable_charges": [1, 0, -1], "transition_levels": [{"charges": "+1/0", "above_valence_band_eV": 1.35, "below_conduction_band_eV": 1.02}, {"charges": "0/-1", "above_valence_band_eV": 1.61, "below_conduction_band_eV": 0.76}]}, "ground_state": {"method": "r²SCAN+rVV10", "program": "our DFT code", "energy_above_hull_meV_per_atom": 16, "magnetic_order": "none"}, "notes_on_the_results": {"notes": ["VASP then ran HSE06 on four of the defect's structures and on the perfect cell, with the atoms held. Those are the states that were stable in r²SCAN or might become so, and the hybrid hasn't tested any other charge. The valence-band top is the perfect cell's highest level, moved by r²SCAN's step from its k-point to the true top, and the gap of 2.4 eV is HSE06's by our DFT code. These values leave out spin–orbit coupling, which narrows the ground state's gap by 0.02 eV.", "As the Fermi level rises through the gap, the defect's charge goes from +1 to 0, then −1. (+1/0) lies 1.35 eV above the valence-band top and 1.02 eV below the conduction-band bottom. (0/−1) lies 1.61 eV above the valence-band top and 0.76 eV below the conduction-band bottom.", "Counting from the valence-band top, the study from r²SCAN+rVV10's energies, in the same gap, has (+1/0) at 1.21 eV; (0/−1) at 1.36 eV.", "At a charge of +1, it has 3 Pt at 2.53 Å and 1 Rb at 3.36 Å, where S had 3 Pt at 2.36 Å and 1 Rb at 3.45 Å, and lies 0.3 Å off the site. At a charge of 0, with one unpaired electron and 58% of the atoms' spin on one Pt, it has 3 Pt at 2.49 to 3.16 Å and 2 Rb at 3.16 to 3.32 Å, where S had 3 Pt at 2.36 Å, and lies 0.6 Å off the site. At a charge of −1, it has 4 Rb at 2.95 to 3.31 Å, 2 S at 3.10 to 3.56 Å and 3 Pt at 3.48 to 3.56 Å, where S had 3 Pt at 2.36 Å and 1 S at 3.64 Å, and lies 1.2 Å off the site.", "Another form of this crystal is 1 meV per atom lower, so this one may be unstable to a distortion that this supercell can't hold."], "on_the_method": {"known_error": "Twenty donors' levels were 0.13 eV from measured ones on average, but the eight deeper than 0.1 eV were 0.3 off and the worst 1.2."}}, "run_times": {"this_property": ["Our DFT code, r²SCAN single point, 2 runs (9 atoms): 6 s (45 k-points) and 10 s (180 k-points) on 4 vCPUs (AMD EPYC).", "Our DFT code, r²SCAN single point with band energies, 3 runs (9 atoms, 45 k-points): from 6 s (bands at 15 k-points) to 13 s (bands at 60 k-points) on 4 vCPUs (AMD EPYC), summing to 27 s.", "Our DFT code, HSE06 single point with band energies (9 atoms, 45 k-points, bands at 6 k-points): 73 s on 16 vCPUs (Intel Xeon).", "Our DFT code, r²SCAN single point with band energies (9 atoms, 5×5×5 k-mesh, bands at 4 k-points): 12 s on 4 vCPUs (Intel Xeon).", "Our DFT code, r²SCAN DFPT Γ-point phonons, permittivity and Born charges with their ground state (9 atoms, 105 k-points, further k-points of its own for the field's response): 27 s on 16 vCPUs (AMD EPYC).", "pydefect, finite-size charge corrections, 21 runs: 2 to 3 s each on 4 vCPUs (AMD EPYC), summing to 57 s.", "Its runs, timed or not, include those on the perfect crystal, and the semilocal search for the defect's structures."]}}